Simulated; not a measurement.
{"formula": "Ni9ZnSi2", "space_group": "P4/mmm", "property": "magnetocrystalline anisotropy and orbital moments", "method": {"name": "r²SCAN with spin–orbit coupling, in the projected form, by second variation, summed by tetrahedra, without the spins' canting", "program": "dft", "known_error": "On 20 ferromagnetic metals in our tests, given their measured structures and orders, it had the measured easy direction for 16 and the anisotropy constant within a factor of two for 10, but another order can reverse its sign. r²SCAN has no unique form for spins that can tilt. On 60 random magnets with small cells, in the DFT code but with smearing, older PAW data and coarser k-meshes, the spin–orbit part in its multicollinear form, which we trust less, differed from the projected form's by a median of 21%, and had the other sign for 6."}, "notes": ["The anisotropy is for 0 K, and includes the dipolar energy. We haven't tested the orbital moments against measurements.", "An element's sites are numbered as they come in the structure.", "The remaining notes are on the crystal's structure and ground state.", "r²SCAN can give a metal moments that are too large, or that the real one lacks, and can choose the wrong order."], "caution": "Some of these results are doubtful; see the notes after them.", "values": {"anisotropy_constant_MJ_per_m3": -0.019, "anisotropy_energy_meV_per_magnetic_atom": -0.003, "easy_plane_at_right_angles_to": "c", "direction_is_clear_of_the_k_point_error": false, "spin_magnetisation_T": 0.21, "orbital_moments_μB": {"spins along c": {"Ni1": 0.029, "Ni2": 0.015, "Ni3": 0.008, "Ni4": 0.02}, "spins along a": {"Ni1": 0.035, "Ni2": 0.01, "Ni3": 0.014, "Ni4": 0.019}}}, "structure": {"cell": {"a": 3.489, "c": 10.465}, "sites": [["Ni", "1a", 0, 0, 0], ["Ni", "2e", 0, 0.5, 0.5], ["Ni", "2g", 0, 0, 0.3371], ["Ni", "4i", 0, 0.5, 0.173], ["Zn", "1c", 0.5, 0.5, 0], ["Si", "2h", 0.5, 0.5, 0.3323]], "relaxed_in": "r²SCAN", "starting_structure": "a calculated one, made by putting other elements into a structure from the Materials Project or the Crystallography Open Database and relaxing it with the learned potential PET-OMat"}, "ground_state": {"method": "r²SCAN", "program": "dft", "energy_above_hull_meV_per_atom": 9, "magnetic_order": "ferromagnetic"}, "notes_on_the_results": {"notes": ["Spin–orbit coupling is added to the collinear state by second variation. In r²SCAN the spin moments within atomic spheres are Ni1 0.50, Ni2 0.22, Ni3 0.24, Ni4 0.34 μB.", "The spins come out lying in the plane at right angles to c. Along c they cost 0.0030 meV per magnetic atom more, so K = −0.0191 MJ/m³, to within about 0.0353 from the k-points and how they are summed. K is too near its error, so which direction is easier isn't settled.", "In meV per magnetic atom, the energy along a less that along c is made of −0.0024 from spin–orbit coupling in second variation with smearing, −0.0006 from removing the smearing and +0.0000 from the dipolar fields between the atoms (without a sample's shape). Half the change in each element's spin–orbit energy is Ni −0.0019, Zn −0.0003, Si −0.0001. That splits what two elements cause together equally between them, and would add up to the first part if second order were exact.", "Orbital moments are means over a site's atoms, projected on orthogonalised (Löwdin) atomic orbitals, in second variation, and positive where parallel to the atom's spin.", "The anisotropy field 2|K|/M would be 0.229 T, but no field, magnetic hardness or energy product is given as a value, since K's sign isn't settled.", "The dipolar part is summed over the spin density of the run without spin–orbit coupling. It leaves out each atom's field on itself, taking an atom to be all the points that lie nearest to it. With touching spheres as the atoms, it would be −0.0001 meV per magnetic atom, in place of +0.0000.", "In its projected form, r²SCAN sees the spin density only along the direction that is being tested, so a tilt of the spins away from that direction has no exchange field. Symmetry lets the spins cant when they lie along some of these directions. The projected form leaves out the energy of that canting, which can exceed the whole anisotropy, and reverse its sign.", "The finest k-mesh has 2,304 points. The directions' energies are summed on it by tetrahedra, which have no smearing but converge more slowly with the k-mesh. The density, the spin and orbital moments and the elements' shares have a Gaussian smearing of 0.1 eV. The PAW data and the cutoff, of 528 eV, are the defaults of the DFT code."]}, "run_times": {"this_property": ["r²SCAN single point (12 atoms, 288 k-points, spin-polarised): 43 s on 4 vCPUs (Intel Xeon).", "NumPy and SciPy, dipolar sum over the spin density: 9 s on 4 vCPUs (Intel Xeon).", "r²SCAN single point with force-theorem magnetic anisotropy, continued from the converged state (12 atoms, 288 k-points, 2,304-point k-mesh for the non-self-consistent bands, spin-polarised): 8.5 min on 4 vCPUs (Intel Xeon).", "Together these used 38 vCPU-minutes."]}}